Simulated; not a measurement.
{"formula": "Cu2MgSiSe4", "space_group": "I-42m", "property": "Seebeck coefficient against doping and temperature", "of": {"carriers": "electrons"}, "method": {"name": "Boltzmann equation at a constant relaxation time, on HSE06's bands with spin–orbit coupling, as our own script fitted them to its levels and r²SCAN's", "program": "The DFT code and BoltzTraP2 26.3.1", "known_error": "In our only tests with gaps over 1 eV in r²SCAN, on three oxides and TiCoSb, whose gaps reach 2.2 eV, it fell short of all 14 measured coefficients, typically by a third."}, "notes": ["BoltzTraP2 interpolated the bands from 134 k-points that symmetry leaves distinct, and misses further points near the edges by about 4 meV.", "Each mass is that of one parabolic band with as many electrons and the same conductivity or Seebeck coefficient.", "The values without an axis are for grains of all orientations side by side.", "While one sign of carrier conducts, the coefficient depends on how the relaxation time changes with energy, and not on its length. The second set of values has scattering in proportion to the density of states, which in doped crystals missed measurements by more, nearly always falling short, and sometimes had the wrong sign.", "Doping only moves the Fermi level in the static crystal's bands, which is crude at 10²¹ per cm³. Phonon drag and polarons are left out, and whether the crystal can be so doped or so heated isn't calculated.", "The remaining notes are on the crystal's structure and ground state.", "r²SCAN puts Cu's and Ag's filled d levels too high, so such a compound's gap is typically 0.6 to 1.1 eV too narrow, and can close."], "caution": "Some of these results are doubtful; see the notes after them.", "values": {"net_doping_per_cm3": [1e+18, 1e+19, 1e+20, 1e+21], "seebeck_coefficient_microvolt_per_K": {"300 K": [-271, -106, -28, null], "600 K": [-363, -178, -65, null], "900 K": [-425, -236, -109, null]}, "seebeck_coefficient_with_scattering_by_density_of_states_microvolt_per_K": {"300 K": [-221, -68, -2, null], "600 K": [-306, -126, -3, null], "900 K": [-358, -169, -18, null]}, "seebeck_coefficient_by_axis_microvolt_per_K": {"a": {"300 K": [-271, -106, -29, null], "600 K": [-363, -178, -67, null], "900 K": [-426, -238, -115, null]}, "c": {"300 K": [-272, -106, -28, null], "600 K": [-363, -178, -61, null], "900 K": [-423, -233, -97, null]}}, "conductivity_over_relaxation_time_1e18_per_ohm_m_s": {"300 K": [0.15, 1.4, 10, null], "600 K": [0.14, 1.4, 10, null], "900 K": [0.13, 1.2, 9.1, null]}, "conductivity_over_relaxation_time_by_axis_1e18_per_ohm_m_s": {"a": {"300 K": [0.15, 1.4, 10, null], "600 K": [0.14, 1.3, 10, null], "900 K": [0.13, 1.2, 9.2, null]}, "c": {"300 K": [0.15, 1.5, 11, null], "600 K": [0.14, 1.4, 10, null], "900 K": [0.13, 1.2, 8.9, null]}}, "fermi_level_above_the_conduction_band_bottom_eV": {"300 K": [-0.01, 0.09, 0.36, null], "600 K": [-0.09, 0.06, 0.34, null], "900 K": [-0.19, 0.01, 0.3, null]}, "conductivity_mass_in_electron_masses": {"300 K": [0.18, 0.2, 0.27, null], "600 K": [0.2, 0.21, 0.28, null], "900 K": [0.22, 0.23, 0.31, null]}, "seebeck_mass_in_electron_masses": {"300 K": [0.17, 0.18, 0.2, null], "600 K": [0.18, 0.18, 0.24, null], "900 K": [0.2, 0.2, 0.29, null]}, "highest_power_factor_over_relaxation_time_1e10_W_per_m_K2_s": {"300 K": 2.2, "600 K": 8.6, "900 K": 20}, "doping_at_that_power_factor_per_cm3": {"300 K": 2e+20, "600 K": 3e+20, "900 K": 4e+20}, "seebeck_coefficient_at_that_power_factor_microvolt_per_K": {"300 K": -35, "600 K": -66, "900 K": -98}, "with_a_coefficient_of_at_least_100_microvolt_per_K": {"highest_power_factor_over_relaxation_time_1e10_W_per_m_K2_s": {"300 K": 1.7, "600 K": 4.5, "900 K": 16}, "doping_at_that_power_factor_per_cm3": {"300 K": 6e+18, "600 K": 2e+19, "900 K": 2e+20}, "seebeck_coefficient_at_that_power_factor_microvolt_per_K": {"300 K": -134, "600 K": -134, "900 K": -100}}, "gap_of_these_bands_eV": 1.95}, "structure": {"cell": {"a": 5.681, "c": 10.869}, "sites": [["Cu", "4d", 0, 0.5, 0.25], ["Mg", "2a", 0, 0, 0], ["Si", "2b", 0, 0, 0.5], ["Se", "8i", 0.228, 0.228, 0.3718]], "relaxed_in": "r²SCAN", "starting_structure": "a calculated one from the Open Quantum Materials Database"}, "ground_state": {"method": "r²SCAN", "program": "dft", "energy_above_hull_meV_per_atom": 15, "magnetic_order": "none"}, "notes_on_the_results": {"notes": ["The bands are r²SCAN's, corrected by a fit to HSE06's own levels at 48 k-points. Near the edges the fit misses a point that is left out of it by about 10 meV, on average.", "The bands have a gap of 1.95 eV, against a gap of 1.21 eV in r²SCAN with spin–orbit coupling.", "Within 0.3 eV of their bottom, the conduction bands have minima at Γ (one valley). Near the valence band's top the fit misses one of HSE06's own levels by 46 meV.", "A null Seebeck coefficient at one doping is where the Fermi level would lie over 0.5 eV beyond the gap, which wasn't calculated.", "The highest power factor is sought among the dopings of 10¹⁷ to 10²¹ per cm³ that give the coefficient the carriers' own sign, and leave the Fermi level within 0.5 eV of the gap. At 300, 600 and 900 K it is still rising at one of those limits. At 300, 600 and 900 K its coefficient is under 100 μV/K in size, so the carriers' own conduction of heat would leave a poor thermoelectric."]}, "run_times": {"this_property": ["r²SCAN+SOC single point with band energies, 4 runs (8 atoms, 75 k-points): from 13 s (bands at 22 k-points) to 27 s (bands at 97 k-points) on 16 vCPUs (AMD EPYC), summing to 68 s.", "r²SCAN+SOC single point with band energies, 2 runs (8 atoms, 75 k-points): 17 s (bands at 3 k-points) and 23 s (bands at 6 k-points) on 4 vCPUs (AMD EPYC).", "Gaussian-process model of a hybrid's correction to the bands, 4 runs: 1 to 2 s each on 4 vCPUs (AMD EPYC), summing to 7 s.", "HSE06+SOC single point with band energies, 3 runs (8 atoms, 3×3×3 k-mesh, light settings): from 84 s (bands at 12 k-points) to 1.9 min (bands at 18 k-points) on 16 vCPUs (AMD EPYC), summing to 4.9 min.", "BoltzTraP2, band interpolation and Boltzmann transport (8 atoms, 12 bands, 134 irreducible k-points): 11 s on 4 vCPUs (AMD EPYC).", "BoltzTraP2, band interpolation and search for valleys (8 atoms, 12 bands, 134 irreducible k-points): 9 s on 4 vCPUs (AMD EPYC).", "Together these used 1.7 vCPU-hours."]}}